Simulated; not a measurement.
{"material": "amorphous Si₇₈La₂₂ oxynitride with 47% N", "family": "silicate glasses and oxynitrides", "design": {"base": "Si", "second": "La", "second_percent": 22, "third": null, "third_percent": 0, "fourth": null, "fourth_percent": 0, "nitrogen": 47}, "nominal_atomic_percent": {"La": 8.69, "N": 28.43, "O": 32.05, "Si": 30.83}, "method": "One cell of this glass, which learned potentials quenched from the melt and DFT then relaxed. One cell's values scatter about the glass's. Springs kept the hot anions from pairing. So fast a quench leaves more disorder than a real glass has, and the composition may really crystallise or unmix. VASP then calculated the cells in r²SCAN+rVV10 at one k-point, without spin. A cell counts as relaxed if no force is over 0.15 eV/Å. A learned potential proposes how the ions follow a strain or a field, and directions in which it slides are pinned. That can leave one cell's modulus a fifth too high. The moduli are Voigt's averages, an upper bound. Neighbours are counted within 1.32 times the cation's usual distance to its three nearest anions, and their means are over the cations. The mean bond length averages each kind of bond's median. The formation energy is from the elements' crystals and molecules, whose runs had their own cutoff and k-meshes, with no correction. The electrons' responses are plain r²SCAN's. The spectrum is of independent electrons on a finer mesh, with the empty bands raised by HSE06's shift. Tauc's line is fitted where α is 30,000 to 200,000 per cm, and no gap is given where it ends well below the cells' lowest transitions. The index is at 633 nm, from ε∞ in a finite field, with that spectrum's dispersion.", "check_against_measurements": {"summary": "Against measurements on dense films and bulk glasses of oxides and oxynitrides, this method's mean error, and its root-mean-square error in a change, were: density 1% low and 5% (45 cases); Young's modulus 18% low and 21% (29 cases); index 1% high and 3% (34 cases); dielectric constant κ 3% low and 37% (76 cases); Tauc gap 13% low and 23% (31 cases, and 1 with no value). Over amorphous materials of all sorts, they were 1% high and 2% for 50 bond lengths, and 1% high and 13% for 53 coordination numbers. No formation energy or thermal conductivity was compared.", "properties": {"density": {"bar": "met", "least_change_taken_as_resolved": "12%"}, "Young's modulus": {"bar": "missed, with an error in a change of 21% (23% among films), against a bar of 11% and 64% for predicting no change", "least_change_taken_as_resolved": "26%"}, "refractive index": {"bar": "missed, with an error in a change of 4.1% among films, against a bar of 3.5% and 19% for predicting no change", "least_change_taken_as_resolved": "7%"}, "dielectric constant κ": {"bar": "missed, with an error in a change of 37% (45% among films), against a bar of 15% and 90% for predicting no change", "least_change_taken_as_resolved": "57%"}, "Tauc gap": {"bar": "missed, with an error in a change of 23%, against a bar of 9% and 39% for predicting no change", "least_change_taken_as_resolved": "26%"}, "mean bond length": {"bar": "missed, with an error in a change of 2.7% among films, against a bar of 2% and 22% for predicting no change", "least_change_taken_as_resolved": "4%"}, "mean coordination number": {"bar": "missed, with an error in a change of 13% (15% among films), against a bar of 10% and 69% for predicting no change", "least_change_taken_as_resolved": "17%"}}}, "atoms_in_the_cell": {"La": 9, "N": 29, "O": 32, "Si": 31}, "density_g_per_cm3": 3.816, "youngs_modulus_gpa": 108.284, "mean_coordination": 4.625, "mean_bond_length_angstrom": 1.979, "formation_energy_ev_per_atom": -2.213, "static_dielectric_constant": 13.014, "refractive_index": 1.896, "tauc_gap_ev": 4.685, "bulk_modulus_gpa": 92.222, "shear_modulus_gpa": 41.51, "electronic_dielectric_constant": 3.508, "hse06_gap_between_levels_at_gamma_ev": 4.54, "failures": [], "structure_from_the_learned_potential": {"cubic_cell_side_angstrom": 10.968, "positions_angstrom": {"La": [[7.063, 2.314, 8.866], [0.714, 9.996, 3.574], [9.499, 6.236, 6.903], [4.073, 9.176, 0.805], [4.489, 10.71, 8.457], [2.238, 4.611, 4.81], [10.523, 2.063, 6.677], [8.069, 5.749, 0.006], [5.969, 3.046, 2.769]], "N": [[2.428, 4.186, 7.944], [5.761, 0.776, 1.946], [5.145, 1.747, 7.268], [6.636, 0.15, 10.263], [6.485, 7.621, 3.958], [3.757, 5.125, 0.43], [1.196, 5.71, 9.986], [9.717, 8.812, 7.685], [5.836, 8.406, 9.899], [4.208, 7.25, 2.332], [10.105, 3.854, 2.764], [0.25, 1.352, 2.083], [9.262, 3.914, 5.367], [0.295, 8.607, 10.067], [8.625, 0.351, 6.472], [3.173, 6.28, 6.344], [7.452, 4.12, 7.134], [3.846, 4.296, 2.767], [4.81, 4.467, 7.804], [8.819, 6.125, 3.434], [9.819, 4.01, 0.052], [7.173, 10.534, 4.15], [3.258, 10.959, 6.418], [7.025, 9.451, 7.929], [2.668, 2.375, 0.791], [10.425, 6.508, 1.202], [0.823, 2.848, 9.54], [1.647, 0.4, 10.686], [6.655, 4.703, 4.453]], "O": [[3.807, 8.306, 4.82], [6.788, 4.75, 9.523], [1.349, 4.55, 1.638], [8.412, 8.676, 5.533], [2.528, 10.757, 2.203], [10.57, 9.948, 1.494], [0.801, 2.626, 4.515], [9.396, 6.798, 9.367], [9.538, 1.281, 4.104], [1.959, 8.696, 6.6], [8.577, 9.12, 10.257], [8.389, 0.581, 1.553], [6.952, 2.569, 0.449], [2.945, 9.364, 9.73], [6.262, 5.579, 2.023], [3.589, 6.543, 9.073], [0.594, 10.922, 5.765], [0.152, 5.596, 4.805], [3.389, 2.014, 9.055], [8.71, 8.599, 2.818], [0.17, 7.869, 3.461], [6.558, 6.656, 7.675], [9.992, 1.118, 10.679], [2.211, 7.386, 0.424], [4.589, 8.422, 7.344], [1.185, 10.617, 8.256], [7.235, 2.201, 4.899], [4.934, 9.595, 3.087], [10.779, 4.647, 7.777], [3.302, 2.719, 6.009], [9.309, 2.475, 8.718], [4.828, 1.058, 4.402]], "Si": [[2.145, 1.962, 10.122], [7.077, 6.028, 3.566], [8.138, 0.808, 4.934], [1.006, 4.423, 8.825], [8.496, 9.664, 6.922], [0.601, 7.114, 10.907], [10.701, 4.644, 1.338], [7.591, 3.771, 5.51], [10.162, 2.631, 10.089], [3.471, 5.515, 7.779], [5.965, 8.081, 8.207], [7.106, 9.593, 9.726], [3.867, 3.01, 7.667], [4.183, 1.285, 5.91], [4.527, 5.685, 1.913], [1.736, 10.323, 6.718], [9.726, 8.424, 9.283], [7.695, 8.876, 4.085], [6.374, 5.038, 7.967], [10.659, 2.329, 3.376], [6.964, 0.958, 0.776], [9.839, 7.365, 2.703], [3.364, 7.914, 6.317], [2.806, 6.149, 10.433], [9.963, 0.409, 1.174], [1.419, 9.921, 9.726], [4.856, 8.053, 3.636], [5.682, 0.027, 3.41], [1.801, 0.951, 1.353], [9.845, 4.844, 4.125], [2.851, 3.957, 1.389]]}}, "structure_relaxed_by_dft": {"cubic_cell_side_angstrom": 10.976, "positions_angstrom": {"La": [[7.043, 2.335, 8.889], [0.714, 9.995, 3.591], [9.486, 6.24, 6.913], [4.063, 9.188, 0.796], [4.469, 10.73, 8.482], [2.233, 4.631, 4.815], [10.529, 2.087, 6.669], [8.099, 5.69, 0.029], [5.97, 3.053, 2.767]], "N": [[2.433, 4.189, 7.943], [5.77, 0.789, 1.934], [5.144, 1.752, 7.27], [6.661, 0.187, 10.264], [6.498, 7.629, 3.946], [3.756, 5.13, 0.436], [1.197, 5.696, 9.99], [9.71, 8.801, 7.689], [5.811, 8.48, 9.91], [4.196, 7.255, 2.345], [10.098, 3.845, 2.764], [0.252, 1.332, 2.091], [9.254, 3.932, 5.375], [0.298, 8.604, 10.068], [8.639, 0.349, 6.472], [3.172, 6.291, 6.346], [7.461, 4.148, 7.144], [3.849, 4.301, 2.78], [4.815, 4.473, 7.791], [8.826, 6.13, 3.439], [9.869, 3.985, 0.045], [7.175, 10.546, 4.145], [3.267, 10.964, 6.42], [7.025, 9.467, 7.933], [2.661, 2.383, 0.792], [10.436, 6.489, 1.208], [0.822, 2.813, 9.501], [1.673, 0.393, 10.698], [6.655, 4.706, 4.45]], "O": [[3.841, 8.338, 4.834], [6.778, 4.783, 9.536], [1.356, 4.548, 1.68], [8.412, 8.68, 5.537], [2.546, 10.772, 2.222], [10.598, 9.93, 1.486], [0.795, 2.638, 4.516], [9.417, 6.8, 9.413], [9.537, 1.295, 4.108], [1.955, 8.707, 6.593], [8.581, 9.145, 10.257], [8.408, 0.561, 1.555], [6.997, 2.592, 0.476], [2.943, 9.345, 9.755], [6.268, 5.587, 2.027], [3.596, 6.542, 9.081], [0.601, 10.945, 5.776], [0.151, 5.589, 4.804], [3.406, 2.034, 9.073], [8.727, 8.606, 2.816], [0.174, 7.871, 3.464], [6.537, 6.683, 7.69], [10.016, 1.089, 10.683], [2.202, 7.378, 0.426], [4.571, 8.446, 7.358], [1.223, 10.628, 8.27], [7.234, 2.206, 4.914], [4.955, 9.599, 3.064], [10.78, 4.651, 7.782], [3.297, 2.717, 6.004], [9.293, 2.456, 8.731], [4.824, 1.053, 4.392]], "Si": [[2.15, 1.959, 10.129], [7.087, 6.035, 3.567], [8.14, 0.807, 4.939], [1.006, 4.409, 8.823], [8.5, 9.671, 6.927], [0.584, 7.099, 10.902], [10.72, 4.628, 1.345], [7.585, 3.779, 5.518], [10.178, 2.604, 10.089], [3.477, 5.521, 7.778], [5.949, 8.114, 8.224], [7.114, 9.628, 9.728], [3.866, 3.019, 7.667], [4.183, 1.284, 5.909], [4.521, 5.69, 1.922], [1.744, 10.336, 6.724], [9.731, 8.431, 9.294], [7.705, 8.886, 4.082], [6.37, 5.06, 7.971], [10.664, 2.324, 3.37], [6.992, 0.968, 0.781], [9.852, 7.364, 2.699], [3.367, 7.926, 6.318], [2.803, 6.143, 10.435], [9.983, 0.386, 1.176], [1.42, 9.918, 9.746], [4.868, 8.065, 3.635], [5.688, 0.031, 3.395], [1.808, 0.946, 1.361], [9.844, 4.845, 4.124], [2.857, 3.963, 1.4]]}}, "run_times": ["melt and quench on the learned potential PET-MAD-S 1.6 (with VASP's single points, to correct its pressure), 6 runs (99 to 104 atoms): 3,085 to 7,212 s each on 4 vCPUs (AMD EPYC, Intel Xeon).", "r²SCAN+rVV10 relaxation in VASP, 6 runs (99 to 104 atoms): 270 to 687 s each on 16 vCPUs (AMD EPYC, Intel Xeon).", "r²SCAN response to a field in VASP, 4 runs (99 to 104 atoms): 1,511 to 1,944 s each on 16 vCPUs (AMD EPYC, Intel Xeon).", "r²SCAN+rVV10 force constants in VASP, 4 runs (99 to 104 atoms): 556 to 1,379 s each on 16 vCPUs (AMD EPYC, Intel Xeon).", "r²SCAN+rVV10 elastic constants in VASP, 6 runs (99 to 104 atoms): 833 to 2,032 s each on 16 vCPUs (AMD EPYC, Intel Xeon).", "HSE06 levels in VASP, 4 runs (99 to 104 atoms): 123 to 256 s each on 16 vCPUs (Intel Xeon).", "r²SCAN optical spectrum in VASP, 4 runs (99 to 104 atoms): 689 to 1,900 s each on 16 vCPUs (AMD EPYC, Intel Xeon)."]}